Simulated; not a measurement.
{"formula": "Tb5Tl3", "space_group": "P6_3/mcm", "property": "Bader charges", "method": {"name": "r²SCAN, with Bader's analysis of the density", "program": "our DFT code", "known_error": "In our tests on ten compounds of lanthanides with 4f in the core, our DFT code's charge on the lanthanide was 0.03 to 0.08 e higher than VASP's, and no other element's differed by more."}, "notes": ["Sites are numbered by element in the order of the structure's list, and are given only where an element's atoms differ by 0.05 e or more.", "A Bader charge is not an oxidation state: in a salt it's usually smaller, and in an alloy it also counts how the atoms share the space.", "Our own script averages the atoms' charges, and gives any maximum of the density on a bond between two like atoms of a non-metal or metalloid to those atoms.", "Electrons between the atoms, as in an electride, count as an atom's unless the density has a maximum there.", "The values leave out spin–orbit coupling.", "The remaining notes are on the crystal's structure and ground state.", "A real form can lie above another if it is made at high pressure or temperature. DFT can also misrank two forms, as r²SCAN puts rutile above anatase, and hcp Co above bcc.", "Tb is calculated as trivalent, with its 4f electrons held in the core, so their moment and levels are left out. Its PAW file is pslibrary's, regenerated with an added f projector that was set by agreement with VASP.", "The ground state's values with spin–orbit coupling are our DFT code's without it, plus the changes that VASP finds in r²SCAN, since our DFT code can't add it with our PAW files that hold 4f electrons in the core."], "caution": "The crystal's structure or ground state is in some doubt; see the notes after the results.", "values": {"mean_charges_e": {"Tb": 1.21, "Tl": -2.02}, "charges_of_unlike_sites_e": {"Tb1": 1.36, "Tb2": 1.12}, "mean_basin_volumes_Å3": {"Tb": 23.1, "Tl": 39.7}}, "structure": {"cell": {"a": 8.998, "c": 6.693}, "sites": [["Tb", "4d", "1/3", "2/3", 0], ["Tb", "6g", 0.2367, 0, 0.25], ["Tl", "6g", 0.5972, 0, 0.25]], "relaxed_in": "r²SCAN", "starting_structure": "a measured one from the Crystallography Open Database"}, "ground_state": {"method": "r²SCAN", "program": "our DFT code", "energy_above_hull_meV_per_atom": 19, "magnetic_order_without_4f_moments": "none"}, "notes_on_the_results": {"notes": ["The remaining notes are on the crystal's structure and ground state.", "Another structure of this formula, one from the Materials Project in space group I4/mcm, lies 14 meV per atom below the crystal.", "Its lanthanide's own metal may have a lower magnetic order or stacking than we have counted, which could raise the energy above the hull slightly.", "In r²SCAN the crystal came out without moments, but a metal with much Tb can have a lower state with weak 5d moments, as the element has. Its formation energy, and any height above the hull, would then be slightly too high."]}, "run_times": {"this_property": ["Our DFT code, r²SCAN single point with Bader charges (16 atoms, 288 k-points): 24 s on 16 vCPUs (AMD EPYC)."]}}